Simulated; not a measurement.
{"formula": "ThCl4", "space_group": "I4_1/amd", "property": "point defect", "of": {"defect": "interstitial Li"}, "method": {"name": "DD-RSH-CAM supercell at one k-point, with the atoms held where r²SCAN+rVV10 left them after a search in PBEsol, and corrected for its size", "program": "VASP 6.6.1, with our DFT code for the band gap and the permittivities, and pydefect 0.10.1 for the correction"}, "notes": ["Charges from +1 to −1 were calculated, in a supercell of 50 atoms whose images lie 11.3 Å apart. There, at one mean-value k-point, away from Γ, VASP relaxed nine defect structures with PBEsol, and then, with r²SCAN+rVV10, the best at each charge that the defect held. A relaxation stops, often at its first step in the second functional, once it is predicted to gain under 4 meV more in the first or 8 meV in the second, and that gain is counted. One that runs out of steps may have up to 50 meV left. The size correction (after Kumagai and Oba) uses a static permittivity of 6.5 to 11.2 by axis.", "Only the nearest neighbours are listed, so longer bonds may be left out.", "The remaining notes are on the crystal's structure and ground state.", "A real form can lie above another if it is made at high pressure or temperature. DFT can also misrank two forms, as r²SCAN puts rutile above anatase, and hcp Co above bcc.", "The gap of a halide in r²SCAN+rVV10 is typically 25 to 35% too narrow, by our tests.", "With spin–orbit coupling a gap in r²SCAN+rVV10 is usually too narrow, so it needn't be nearer the real one than the gap without."], "caution": "Some of these results are doubtful; see the notes after them.", "structure": {"origin_choice": 2, "cell": {"a": 8.508, "c": 7.46}, "sites": [["Th", "4a", 0, 0.75, 0.125], ["Cl", "16h", 0, 0.0629, 0.2024]], "relaxed_in": "r²SCAN+rVV10", "starting_structure": "a measured one from the Crystallography Open Database"}, "values": {"host_band_gap_eV": 6.77, "stable_charges": [1, 0], "further_charges_may_be_stable": true, "transition_levels": [{"charges": "+1/0", "above_valence_band_eV": 6.12, "below_conduction_band_eV": 0.65}]}, "ground_state": {"method": "r²SCAN+rVV10", "program": "our DFT code", "energy_above_hull_meV_per_atom": 14, "magnetic_order": "none"}, "notes_on_the_results": {"notes": ["VASP then ran DD-RSH-CAM on three of the defect's structures and on the perfect cell, with the atoms held. Those are the states that were stable in r²SCAN or might become so, and the hybrid hasn't tested any other charge. The valence-band top is the perfect cell's highest level, moved by r²SCAN's step from its k-point to the true top, and the gap of 6.8 eV is DD-RSH-CAM's by our DFT code. These values leave out spin–orbit coupling, which narrows the ground state's gap by 0.13 eV. DD-RSH-CAM's share of exact exchange falls from 100% at short range to 28% at long range, which is the inverse of the crystal's electronic permittivity, and is half way between at 0.4 Å. Where a band edge is made of f levels, DD-RSH-CAM's gap can be far too wide. In our tests of CeO₂ and ThO₂, whose f shells are empty, it is 5.0 and 7.3 eV, where HSE06 gives 3.6 and 6.1.", "As the Fermi level rises through the gap, the defect's charge goes from +1 to 0. (+1/0) lies 6.12 eV above the valence-band top and 0.65 eV below the conduction-band bottom. No negative state was found to be stable in the gap (but no starting structure put a second electron into the first one's distortion).", "Counting from the valence-band top, the study from r²SCAN+rVV10's energies, in HSE06's gap of 5.3 eV, has (+1/0) at 4.37 eV. That puts (+1/0) 0.94 eV below HSE06's conduction-band bottom. That study's energy at a charge of 0 isn't plain r²SCAN's, whose self-interaction tends to spread a carrier. The trapped electron's energy is taken from its orbital, as calculated in the same structure without that carrier.", "At a charge of +1, it has 6 Cl at 2.35 to 2.62 Å. At a charge of 0, with one unpaired electron and 88% of the atoms' spin on one Th, it has 6 Cl at 2.34 to 2.64 Å.", "With self-interaction taken out, the study in r²SCAN traps an electron 0.94 eV from the conduction-band bottom, at a charge of 0. Methods can differ by half an eV or more on such a carrier, even on one structure.", "Much of the conduction-band bottom lies on Th, whose 5f levels r²SCAN+rVV10 misplaces, so the defect's levels are less sure than usual.", "The remaining notes are on the crystal's structure and ground state.", "The crystal lies 14 meV per atom above another structure of this formula, one from the Materials Project in space group I4_1/a."], "on_the_method": {"known_error": "This sort of defect wasn't checked systematically, but donors' levels deeper than 0.1 eV were 0.4 eV from measured ones on average, and anion vacancies' 0.2 eV."}}, "run_times": {"this_property": ["Our DFT code, r²SCAN DFPT permittivity and Born charges with their ground state (10 atoms, 32 k-points, further k-points of its own for the field's response): 18 s on 4 vCPUs (AMD EPYC).", "Our DFT code, RPA@r²SCAN dielectric matrix at one q-point with its ground state (10 atoms, 3 k-points, 1,126 empty bands, 150 eV screening cutoff): 14 s on 16 vCPUs (AMD EPYC).", "Our DFT code, DD-RSH-CAM single point (10 atoms, 3×3×3 k-mesh): 17 s on 16 vCPUs (AMD EPYC).", "Our DFT code, DD-RSH-CAM's screened stand-in single point with band energies, 2 runs (10 atoms, 3×3×3 k-mesh): 22 s (bands at 1 k-point) and 59 s (bands at 2 k-points) on 16 vCPUs.", "Our DFT code, r²SCAN single point, 2 runs (10 atoms): 5 s (32 k-points) and 11 s (144 k-points) on 4 vCPUs (AMD EPYC).", "Our DFT code, r²SCAN single point with band energies, 3 runs (10 atoms, 32 k-points): from 6 s (bands at 17 k-points) to 11 s (bands at 18 k-points) on 4 vCPUs (AMD EPYC), summing to 25 s.", "Our DFT code, HSE06 single point with band energies, 2 runs (10 atoms, 3×3×3 k-mesh): 25 s (bands at 1 k-point) and 33 s (bands at 2 k-points) on 16 vCPUs (AMD EPYC).", "Our DFT code, r²SCAN single point with band energies (10 atoms, 4×4×4 k-mesh, bands at 4 k-points): 8 s on 4 vCPUs (AMD EPYC).", "Our DFT code, r²SCAN DFPT Γ-point phonons, permittivity and Born charges with their ground state (10 atoms, 32 k-points, further k-points of its own for the field's response): 18 s on 16 vCPUs (AMD EPYC).", "pydefect, finite-size charge corrections, 14 runs: 2 to 3 s each on 4 vCPUs, summing to 31 s.", "Its runs, timed or not, include those on the perfect crystal, and the semilocal search for the defect's structures."]}}